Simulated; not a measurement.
{"material": "amorphous SiO₂/largely crystalline HfO₂ with an oxide layer of 75% Rb and 25% Y", "family": "dipole layers between amorphous silica and largely crystalline hafnia", "design": {"dopant": "Rb", "codopant": "Y", "share": 25}, "added_cations_1e14_per_cm2": {"Rb": 5.44, "Y": 1.81}, "method": "Learned potentials made this structure. NEP89 quenched the two films, and PET-MAD relaxed them, and then, with every mass set to 25 u, melted the middle of the stack at 5000 K, held it at 3200 K for 4.5 ps, cooled it to 1400 K in 9 ps and then to 100 K, and relaxed it. r²SCAN at 500 eV (PAW, Γ point, dipole correction) then relaxed it for up to 12 steps, towards 0.12 eV/Å. Atoms tagged 0 stayed where the potentials put them, and those tagged 2 moved as one body. The undoped stacks' and crystalline oxides' values were calculated beforehand in the DFT code, with the same PAW files. A threshold shift is the vacuum step of a blank, which is the same stack with a layer of HfO₂, less this stack's.", "check_against_measurements": "This method missed its check: for six elements, differences between mean shifts were 0.32 V off, where 0.25 was allowed and predicting no change gives 0.44. That supports a large change's direction, and not its size. The other quantities are unchecked. No measured shift was compared for Rb. Measured with Y alone, in other stacks: −0.14 V for 0.1 nm of its oxide, and −0.22 V for 0.7 nm (Zheng et al., IEEE Transactions on Electron Devices, 2022).", "limits": "There is no silicon channel, gate metal or fixed charge, and the layer was put at the interface by hand. The potentials have no explicit long-range electrostatics. PET-MAD's energies favour large dipoles more than r²SCAN's do, so it probably exaggerates differences between layers. The slab's free faces can set its gap. The melt's height is fixed by an assumed volume for each oxide, which the added thickness mostly repeats.", "note": "This is one small glass. Its step scatters from glass to glass by 0.6 to 1.2 V, depending on the layer, so only the mean of many is a prediction. A state's shares are as the DFT code divides it among the atoms, and another division would give other shares.", "zero_of_the_shifts": "The blank only adds HfO₂ to HfO₂, which should shift nothing, yet its vacuum step lies 0.26 ± 0.05 V from that of the stack with no layer, for an unknown cause. So the zero of these shifts is unsure by about that much, and those from the blank were mostly more negative than the measured ones.", "threshold_shift_of_all_cells_V": {"mean": -1.668, "standard_error": 0.107, "cells": 122, "mean_from_the_stack_with_no_layer": -1.406}, "r2SCAN": {"vacuum_step_hafnia_less_silica_eV": 0.965, "slab_gap_eV": 3.434, "highest_filled_state_shares": {"Si": 0.0, "O": 0.95, "Hf": 0.05, "Rb": 0.0, "Y": 0.0}, "lowest_empty_state_shares": {"Si": 0.27, "O": 0.7, "Hf": 0.0, "Rb": 0.02, "Y": 0.0}, "threshold_shift_V": -2.369, "largest_force_left_eV_per_angstrom": 0.077, "dopants": {"Rb": {"effective_coordination_number": 5.93, "oxygen_bond_angstrom": 2.925, "share_of_its_oxygens_on_Si": 0.38, "share_of_its_oxygens_on_Hf": 0.66}, "Y": {"effective_coordination_number": 4.66, "oxygen_bond_angstrom": 2.208, "share_of_its_oxygens_on_Si": 0.18, "share_of_its_oxygens_on_Hf": 0.82}}, "Si_O_Si_bridges": 46, "oxygens_on_one_Si": 4, "O_O_bonds": 0}, "structure_from_the_learned_potentials": {"cell_angstrom": [10.5, 10.5, 29.0], "elements": "Si O Si O O Si Si O Si O O O O Si O Si O O O O Si O Si O O Si Si Si O O O O Si O O Si O O O Si O O O Si O Si O O O O O O O Si Si O O O O O O O Si Si Si O Si O O Si O O O Hf O O O Hf Hf O Hf O O O O O O O O O O Hf O O O Hf O O O Hf O O O O O Hf O O O Hf O Hf O Hf Hf O Hf O O O O O Hf Hf O Hf Hf O O O Hf O Hf Hf O O Hf O O O Hf O Hf Hf O Rb O O Y Rb O Y O Rb Rb O Rb Rb", "tags": "00001100011011111111101000011110101011010100110101001100111000000000110012211121221212212221111111212211222122122122121112221111221221122122211111111111111111", "positions_angstrom": [[4.75, 7.036, 8.483], [2.42, 5.132, 5.737], [0.911, 1.338, 6.002], [9.968, 1.146, 5.233], [8.298, 0.737, 11.816], [7.238, 5.511, 9.193], [4.015, 5.354, 6.115], [6.361, 6.863, 8.693], [9.177, 10.267, 5.666], [10.104, 7.986, 9.552], [5.6, 0.795, 11.672], [8.077, 5.046, 7.836], [1.902, 3.656, 12.451], [4.22, 0.649, 10.817], [6.121, 4.661, 10.011], [9.745, 8.11, 11.188], [2.851, 4.325, 10.121], [10.322, 6.662, 11.74], [4.552, 0.696, 9.226], [2.05, 8.762, 9.412], [1.63, 4.767, 9.182], [4.184, 5.686, 7.724], [3.022, 8.317, 10.657], [8.884, 2.545, 7.948], [4.571, 6.675, 5.327], [6.017, 2.934, 6.09], [1.333, 4.062, 6.331], [7.001, 1.515, 11.245], [0.032, 9.561, 11.726], [6.314, 5.513, 12.716], [2.387, 7.681, 11.954], [9.097, 10.41, 7.306], [0.389, 3.108, 12.811], [2.568, 8.235, 5.346], [3.128, 1.792, 11.116], [8.727, 3.839, 6.975], [8.249, 8.37, 11.476], [7.032, 1.304, 9.598], [7.56, 3.459, 5.885], [9.784, 5.269, 11.078], [10.188, 4.301, 6.338], [7.007, 3.023, 11.763], [1.618, 2.688, 5.496], [0.97, 7.788, 8.699], [1.623, 6.32, 8.77], [9.839, 0.527, 11.348], [4.386, 8.223, 7.423], [0.246, 1.643, 12.08], [6.209, 0.022, 7.342], [9.827, 0.696, 9.725], [0.701, 8.116, 7.164], [10.209, 9.089, 5.146], [0.23, 4.543, 9.958], [3.108, 3.386, 11.401], [6.171, 10.5, 5.712], [0.667, 1.459, 7.602], [8.412, 5.657, 10.31], [4.52, 3.815, 12.001], [4.196, 7.422, 9.944], [5.818, 1.536, 5.251], [7.659, 10.104, 5.136], [1.819, 3.884, 7.852], [4.148, 8.184, 5.8], [5.887, 1.155, 8.452], [1.2, 8.951, 5.86], [4.926, 4.071, 5.698], [9.696, 1.158, 8.192], [5.078, 9.391, 5.211], [9.765, 4.168, 12.279], [6.05, 4.383, 11.676], [1.77, 10.483, 5.872], [5.759, 2.565, 7.661], [4.36, 7.91, 19.639], [4.258, 2.476, 23.44], [0.257, 9.479, 21.851], [6.317, 4.178, 20.114], [2.422, 4.2, 16.193], [5.621, 9.46, 19.777], [6.923, 7.725, 22.337], [0.367, 3.014, 14.396], [4.26, 5.974, 23.438], [3.114, 0.726, 23.861], [9.143, 0.481, 16.001], [5.556, 7.724, 23.809], [9.06, 8.234, 16.862], [0.259, 5.978, 21.851], [5.508, 9.478, 21.853], [6.776, 9.22, 18.165], [0.304, 4.225, 23.806], [8.033, 2.475, 22.048], [8.036, 5.976, 22.046], [2.412, 4.272, 18.208], [6.812, 7.655, 20.232], [1.454, 0.307, 15.218], [3.862, 5.581, 18.538], [5.49, 6.057, 19.626], [6.727, 1.998, 17.968], [1.482, 0.572, 20.171], [8.364, 4.226, 23.859], [0.212, 6.138, 19.693], [5.505, 2.477, 21.852], [3.116, 7.726, 23.86], [9.137, 5.668, 18.624], [1.51, 7.79, 20.143], [0.254, 2.474, 21.848], [9.509, 2.474, 23.436], [3.113, 4.226, 23.864], [9.204, 0.075, 18.727], [5.555, 4.225, 23.808], [9.512, 9.475, 23.439], [6.794, 0.704, 20.282], [9.508, 5.974, 23.436], [0.307, 0.727, 23.808], [8.069, 7.43, 18.398], [1.672, 4.226, 22.335], [2.786, 9.477, 22.049], [1.821, 2.32, 15.64], [5.508, 5.975, 21.852], [1.175, 9.495, 17.983], [3.673, 9.937, 17.494], [1.317, 6.105, 17.981], [8.366, 0.728, 23.863], [4.26, 9.476, 23.438], [6.922, 0.726, 22.338], [1.345, 4.394, 20.014], [0.039, 9.58, 19.72], [4.345, 10.476, 15.684], [4.331, 0.554, 19.809], [2.783, 2.477, 22.05], [2.786, 5.975, 22.049], [5.628, 2.282, 19.648], [5.556, 0.727, 23.81], [1.672, 0.725, 22.334], [10.495, 9.573, 16.268], [3.832, 9.108, 14.401], [8.034, 9.476, 22.055], [1.674, 7.726, 22.335], [3.726, 1.821, 15.309], [8.365, 7.723, 23.863], [0.306, 7.727, 23.807], [6.922, 4.226, 22.335], [6.509, 6.243, 17.968], [7.637, 0.33, 17.275], [2.709, 0.873, 18.658], [1.488, 2.186, 17.622], [10.125, 5.765, 15.65], [9.481, 7.886, 19.822], [3.798, 2.735, 18.712], [2.73, 7.763, 18.31], [6.622, 8.293, 13.519], [3.593, 9.745, 11.241], [1.863, 9.283, 13.531], [6.269, 0.051, 15.77], [9.382, 2.776, 19.418], [3.489, 5.909, 13.813], [0.643, 8.275, 14.895], [5.691, 3.854, 16.138], [7.607, 9.038, 9.095]]}, "structure_after_r2SCAN": {"cell_angstrom": [10.5, 10.5, 29.0], "elements": "Si O Si O O Si Si O Si O O O O Si O Si O O O O Si O Si O O Si Si Si O O O O Si O O Si O O O Si O O O Si O Si O O O O O O O Si Si O O O O O O O Si Si Si O Si O O Si O O O Hf O O O Hf Hf O Hf O O O O O O O O O O Hf O O O Hf O O O Hf O O O O O Hf O O O Hf O Hf O Hf Hf O Hf O O O O O Hf Hf O Hf Hf O O O Hf O Hf Hf O O Hf O O O Hf O Hf Hf O Rb O O Y Rb O Y O Rb Rb O Rb Rb", "tags": "00001100011011111111101000011110101011010100110101001100111000000000110012211121221212212221111111212211222122122122121112221111221221122122211111111111111111", "positions_angstrom": [[4.75, 7.036, 8.483], [2.42, 5.132, 5.737], [0.911, 1.338, 6.002], [9.968, 1.146, 5.233], [8.289, 0.69, 11.799], [7.23, 5.506, 9.193], [4.015, 5.354, 6.115], [6.361, 6.863, 8.693], [9.177, 10.267, 5.666], [10.103, 7.96, 9.545], [5.579, 0.782, 11.65], [8.077, 5.046, 7.836], [1.89, 3.625, 12.432], [4.201, 0.64, 10.799], [6.115, 4.637, 9.988], [9.728, 8.066, 11.179], [2.851, 4.346, 10.122], [10.299, 6.624, 11.732], [4.552, 0.676, 9.208], [2.066, 8.784, 9.341], [1.628, 4.772, 9.183], [4.184, 5.686, 7.724], [3.01, 8.32, 10.604], [8.884, 2.545, 7.948], [4.571, 6.675, 5.327], [6.017, 2.934, 6.09], [1.333, 4.062, 6.331], [6.994, 1.472, 11.239], [0.01, 9.516, 11.69], [6.393, 5.464, 12.687], [2.313, 7.6, 11.807], [9.097, 10.41, 7.306], [0.379, 3.043, 12.756], [2.568, 8.235, 5.346], [3.131, 1.808, 11.057], [8.727, 3.839, 6.975], [8.232, 8.318, 11.475], [7.035, 1.289, 9.587], [7.56, 3.459, 5.885], [9.772, 5.236, 11.07], [10.188, 4.301, 6.338], [7.017, 2.987, 11.723], [1.618, 2.688, 5.496], [0.97, 7.788, 8.699], [1.623, 6.319, 8.752], [9.825, 0.48, 11.325], [4.386, 8.223, 7.423], [0.259, 1.621, 11.957], [6.209, 0.022, 7.342], [9.8, 0.646, 9.7], [0.701, 8.116, 7.164], [10.209, 9.089, 5.146], [0.218, 4.534, 9.931], [3.11, 3.39, 11.393], [6.171, 10.5, 5.712], [0.667, 1.459, 7.602], [8.405, 5.631, 10.299], [4.532, 3.806, 11.98], [4.208, 7.435, 9.931], [5.818, 1.536, 5.251], [7.659, 10.104, 5.136], [1.819, 3.884, 7.852], [4.148, 8.184, 5.8], [5.887, 1.155, 8.452], [1.2, 8.951, 5.86], [4.926, 4.071, 5.698], [9.696, 1.158, 8.192], [5.078, 9.391, 5.211], [9.756, 4.116, 12.247], [6.07, 4.347, 11.656], [1.77, 10.483, 5.872], [5.759, 2.565, 7.661], [4.416, 7.606, 19.344], [4.306, 2.163, 23.142], [0.306, 9.166, 21.554], [6.382, 3.876, 19.82], [2.54, 3.932, 15.939], [5.667, 9.161, 19.483], [6.972, 7.412, 22.039], [0.323, 2.838, 14.321], [4.308, 5.661, 23.141], [3.163, 0.413, 23.564], [9.06, 0.127, 15.599], [5.605, 7.411, 23.511], [9.043, 7.868, 16.514], [0.308, 5.665, 21.553], [5.556, 9.165, 21.555], [6.826, 8.927, 17.86], [0.353, 3.912, 23.508], [8.082, 2.162, 21.75], [8.084, 5.663, 21.748], [2.484, 3.972, 17.966], [6.866, 7.354, 19.924], [1.401, 0.092, 15.075], [3.93, 5.271, 18.279], [5.555, 5.755, 19.346], [6.774, 1.728, 17.662], [1.516, 0.273, 19.878], [8.412, 3.913, 23.561], [0.25, 5.822, 19.404], [5.553, 2.164, 21.555], [3.164, 7.414, 23.563], [9.183, 5.346, 18.326], [1.546, 7.49, 19.845], [0.303, 2.162, 21.551], [9.558, 2.162, 23.138], [3.162, 3.913, 23.566], [9.382, -0.339, 18.211], [5.604, 3.912, 23.511], [9.56, 9.162, 23.142], [6.878, 0.388, 19.956], [9.557, 5.662, 23.139], [0.356, 0.414, 23.51], [8.108, 7.118, 18.1], [1.721, 3.913, 22.038], [2.834, 9.164, 21.751], [1.881, 2.087, 15.423], [5.556, 5.662, 21.554], [1.297, 9.152, 17.719], [3.784, 9.681, 17.257], [1.38, 5.792, 17.71], [8.414, 0.415, 23.566], [4.308, 9.163, 23.14], [6.971, 0.413, 22.04], [1.392, 4.077, 19.728], [0.152, 9.225, 19.431], [4.388, 10.197, 15.438], [4.385, 0.268, 19.579], [2.831, 2.164, 21.753], [2.835, 5.662, 21.751], [5.695, 1.986, 19.375], [5.604, 0.414, 23.513], [1.72, 0.412, 22.036], [10.446, 9.331, 16.119], [3.796, 8.789, 14.253], [8.083, 9.163, 21.758], [1.723, 7.413, 22.037], [3.743, 1.516, 14.992], [8.414, 7.41, 23.565], [0.355, 7.414, 23.51], [6.97, 3.913, 22.037], [6.538, 5.951, 17.656], [7.646, 0.052, 16.981], [2.793, 0.584, 18.418], [1.571, 1.932, 17.385], [10.234, 5.5, 15.458], [9.529, 7.576, 19.506], [3.881, 2.436, 18.441], [2.797, 7.445, 18.023], [7.198, 7.975, 13.922], [3.549, 9.744, 11.213], [1.821, 9.117, 13.449], [6.298, -0.254, 15.48], [9.468, 2.424, 19.131], [3.643, 5.954, 13.774], [0.622, 8.048, 14.724], [5.696, 3.637, 15.917], [7.586, 9.046, 9.143]]}, "run_times": ["melt and quench of 2 cells with the learned potential PET-MAD, 64 runs (158 atoms): 3,027 to 5,849 s each on 4 vCPUs (AMD EPYC).", "r²SCAN relaxation, 123 runs (158 atoms): 144 to 1,060 s each on 16 vCPUs (AMD EPYC, Intel Xeon).", "HSE06 single point, 4 runs (158 atoms): 428 to 952 s each on 16 vCPUs (AMD EPYC, Intel Xeon)."]}